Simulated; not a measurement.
{"formula": "SiC", "space_group": "P3m1", "property": "point defect", "of": {"defect": "Ti on Si's site", "site": ["Si", "1b", "1/3", "2/3", 0.6005]}, "method": {"name": "r²SCAN supercell at one k-point, searched from several starting structures in PBEsol, corrected for its size, and set against HSE06's band edges", "program": "VASP 6.6.1, with our DFT code for the band edges and the permittivity, and pydefect 0.10.1 for the correction", "known_error": "This sort of defect wasn't checked systematically, but donors' levels deeper than 0.1 eV were 0.4 eV from measured ones on average, and anion vacancies' 0.6 eV; formation energies were 0.5 eV off for Schottky and Frenkel pairs, nearly all in halides, and a like calculation of neutral oxygen vacancies was 0.8 eV off."}, "notes": ["Where Ti has a partly filled d or f shell, its levels are less sure, since r²SCAN misplaces such a shell.", "An electron that might trap itself beside it wasn't sought. Only the nearest neighbours are listed, so longer bonds may be left out. HSE06 often makes so wide a gap too narrow, by a few tenths of an eV or, in the widest, by over 2 eV, so levels may lie further from one edge or both than is given, and one just inside the true gap may be missed. The edges' error also passes into the formation energies of charged states, and of those with a shallow or localised carrier.", "The remaining notes are on the crystal's structure and ground state.", "The gap in r²SCAN is typically 20 to 30% too narrow, by our tests."], "caution": "Some of these results are doubtful; see the notes after them.", "values": {"host_band_gap_eV": 2.63, "stable_charges": [0], "transition_levels": [], "formation_energy_with_fermi_level_at_valence_band_top_eV": {"0": 2.35}, "formation_energy_with_fermi_level_in_mid_gap_eV": 2.35, "growth_for_these_energies": {"favours_the_defect": "most", "chemical_potentials_from_elements_at_0_K_eV": {"Ti": -1.5, "Si": -0.14}, "in_equilibrium_with": ["solid TiC from the Materials Project"]}}, "structure": {"cell": {"a": 3.078, "c": 12.593}, "sites": [["Si", "1a", 0, 0, 0], ["Si", "1a", 0, 0, 0.4005], ["Si", "1b", "1/3", "2/3", 0.2001], ["Si", "1b", "1/3", "2/3", 0.6005], ["Si", "1c", "2/3", "1/3", 0.8003], ["C", "1a", 0, 0, 0.15], ["C", "1a", 0, 0, 0.5509], ["C", "1b", "1/3", "2/3", 0.3505], ["C", "1b", "1/3", "2/3", 0.7505], ["C", "1c", "2/3", "1/3", 0.9503]], "relaxed_in": "r²SCAN", "starting_structure": "a calculated one from the Materials Project"}, "ground_state": {"method": "r²SCAN", "program": "our DFT code", "energy_above_hull_meV_per_atom": 0, "magnetic_order": "none"}, "notes_on_the_results": {"notes": ["Charges from +2 to −2 were calculated, in a supercell of 120 atoms whose images lie 10.7 Å apart. There, at one mean-value k-point, away from Γ, VASP relaxed 17 defect structures with PBEsol, and then, with r²SCAN, the best at each charge that the defect held. A relaxation stops, often at its first step in the second functional, once it is predicted to gain under 4 meV more in the first or 8 meV in the second, and that gain is counted. One that runs out of steps may have up to 50 meV left. The size correction (after Kumagai and Oba) uses a static permittivity of 9.8 to 10.2 by axis. Of three sites it is on the one that is lowest at a charge of 0, by 0.07 and 0.07 eV in PBEsol. Its other charges were started only there, and on another site its levels may differ. Of the five sites that Si has, only three were calculated.", "Aligned by the mean electrostatic potential, HSE06's valence-band top lies 0.49 eV below r²SCAN's, and its conduction-band bottom 0.02 eV above r²SCAN's, whose gap is 2.12 eV with the supercell's settings. Unless it is said below, a deep level stays put while those edges move, so its depth changes by that edge's shift.", "The defect is neutral at every Fermi level, with no level in the gap.", "At a charge of 0, it has 4 C at 2.00 Å, where Si had 4 C at 1.89 Å.", "Another form of this crystal is 1 meV per atom lower, so this one may be unstable to a distortion that this supercell can't hold.", "The remaining notes are on the crystal's structure and ground state.", "Another structure of this formula is level with the crystal within the error of its estimate. The estimate rests on a stored DFT result in VASP's r²SCAN, shifted by a fit to the scale of our DFT code's r²SCAN. Only the shift depends on a structure that a learned potential relaxed."]}, "run_times": {"this_property": ["Our DFT code, r²SCAN single point (10 atoms, 144 k-points): 7 s on 4 vCPUs (AMD EPYC).", "Our DFT code, HSE06 single point with band energies (10 atoms, 144 k-points, bands at 1 k-point): 27 s on 16 vCPUs (AMD EPYC).", "Our DFT code, r²SCAN single point with band energies (10 atoms, 225 k-points, bands at 4 k-points): 5 s on 4 vCPUs (AMD EPYC).", "Our DFT code, r²SCAN DFPT Γ-point phonons, permittivity and Born charges with their ground state (10 atoms, 144 k-points, further k-points of its own for the field's response): 15 s on 16 vCPUs (AMD EPYC).", "pydefect, finite-size charge corrections, 14 runs: 2 to 3 s each on 4 vCPUs (AMD EPYC), summing to 38 s.", "Its runs, timed or not, include those on the perfect crystal, and any on an element, but not those behind its hull of competing phases."]}}